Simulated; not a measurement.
{"guest": "F", "face": "TaSi₂(10-12)", "about": "F on the face and between the atoms under it. That bears on whether it gathers at the face of a growing film of TaSi2, or is buried in it. The face was cut from the crystal with a = 4.80, c = 6.59 Å, with Si outermost.", "coverage": "1 F atom in the cell, or 1.0 on each nm²", "method": "Plane-wave PAW DFT in VASP 6.6.1, with its usual datasets at 450 eV. rev-vdW-DF2 made the structures, from the proposals of the learned potential PET-MAD. RPBE, BEEF-vdW and r²SCAN+rVV10 are single points on those, with all lengths scaled to each one's own lattice. The face is an ideal one, in a small cell with no other defect, and energies are electronic unless they say otherwise. The slab is Ta24Si52, 10.2 Å thick with its lowest 24 atoms held, in a cell of 1.02 nm² by 23.9 Å. Its k-mesh is 2×2 shifted for structures and 4×3 shifted for energies, which are extrapolated from a Gaussian smearing of 0.2 eV, and have a dipole correction. The slab's runs have no spin, and each state was tested for a magnet from one start in rev-vdW-DF2. As the clean slab relaxed, an atom moved by 0.37 Å from the ideal cut. Against rev-vdW-DF2's, lengths are +0.6% in RPBE, +0.0% in BEEF-vdW, -0.5% in r²SCAN+rVV10. A depth is measured from the surface that a ball of radius 4 Å traces as it rolls over the film's nuclei. An atom is on the face where that is negative, shallow down to 2.15 Å, and deep from there to 4.3 Å.", "search": "PET-MAD relaxed 224 starts of the atom, on the face and under it, and found 57 minima that leave the other atoms on their sites. DFT relaxed the lowest few of each zone, and also started in up to three shallow holes where PET-MAD has no minimum. A zone's state is the lowest that ended there. Any structure in which whole planes of the film had slid was set aside, even if lower, since these values are for the unfaulted film. PET-MAD then tried 96 bands between near minima, and 48 pushes of the atom. A top is the highest saddle that DFT converged on the lowest route that was found between two states, and was followed down on both sides. A route may begin at any site on the face whose depth is less than −0.8 Å, since moves along the face are taken to be easier. A lower state or route may exist, and a hop this near the face needn't have the bulk's barrier. Last, as a test, each buried state with a film atom over 0.6 Å off its clean site was shaken at random, by about 0.08 Å an atom, and relaxed again. One such shake can miss an unstable state.", "known_errors": ["Our check against measurements, mostly quoted ones, had only lone atoms in pure metals, with no halogen and only two on a lattice site. It added the interstitials' zero-point energies. For the deepest H's energy against the enthalpy of solution in the bulk, in 14 cases (H), rev-vdW-DF2 was off by a mean 0.11 eV (24% of their mean size), and by 21% in the changes between them, which met our mark. The first figure is 42% in RPBE, 52% in BEEF-vdW and 23% in r²SCAN+rVV10. For the face's state against the deepest, beside the enthalpy of segregation, in 15 cases (C, S, Si and H), rev-vdW-DF2 was off by a mean 0.29 eV (23% of their mean size), and by 56% in the changes between them, which missed our mark. The first figure is 25% in RPBE, 25% in BEEF-vdW and 30% in r²SCAN+rVV10. Those on a lattice site were off by 0.70 eV (50%) and 0.75 eV (79%), against measurements that we had marked beforehand as weak.", "For the barriers against measured ones, most of which are of diffusion in the bulk and were set beside the inner hop's, in 15 cases (C, H, N and O), rev-vdW-DF2 was off by a mean 0.24 eV (18% of their mean size), and by 34% in the changes between them, which missed our mark. The first figure is 17% in RPBE, 19% in BEEF-vdW and 19% in r²SCAN+rVV10.", "In random samples, the differences between a case's states and tops moved by a mean 0.01 eV (1% of their mean size) and at most 0.10 eV, in 174 cases, with two more k-points each way in rev-vdW-DF2. Lone atoms' formation energies then moved by a mean 0.01 eV (1% of their mean size) and at most 0.14 eV, in 171 cases. The Bader charges' grid wasn't tested.", "Our DFT code, a second code with its own datasets, differed on the energies between states and tops by a mean 0.02 eV (1% of their mean size) and at most 0.14 eV, in 122 cases, and in r²SCAN+rVV10 by a mean 0.02 eV (1% of their mean size) and at most 0.15 eV, in 122 cases. It didn't repeat the formation energies.", "On lattice sites, a larger slab moved those differences in rev-vdW-DF2 by a mean 0.11 eV (13% of their mean size) and at most 0.53 eV, in 18 cases, and the formation energies by a mean 0.09 eV (5% of their mean size) and at most 0.59 eV, in 20 cases.", "Between the atoms, a larger slab moved those differences in rev-vdW-DF2 by a mean 0.08 eV (4% of their mean size) and at most 0.37 eV, in 9 cases, and the formation energies by a mean 0.05 eV (4% of their mean size) and at most 0.20 eV, in 9 cases.", "With three times the starts, on the same potential, 1 of 119 states and 1 of 15 tops were new or over 0.05 eV lower."], "states": {"on the face": {"formation_energy_eV": {"from": "HF less ½ H2, in the gas", "rev-vdW-DF2": -1.2, "RPBE": -1.02, "BEEF-vdW": -1.2, "r²SCAN+rVV10": -1.31, "range": "0.29 eV, 25% of their mean size", "signs": "agree"}, "in_rev-vdW-DF2": {"depth_Å": -1.65, "height_over_the_clean_face's_outermost_atoms_Å": 1.21, "nearest_neighbours_Å": {"Si": [1.65]}, "bader_charge_e": -0.86, "largest_move_of_a_film_atom_Å": 0.15, "strain_energy_of_the_film_without_its_guests_on_the_structures_mesh_eV": 0.12, "wavenumbers_cm-1": "68 106 591", "it_and_its_neighbours_Å": "F 0.00 0.00 1.21; Si -0.48 0.05 -0.36"}}, "shallow": {"formation_energy_eV": {"from": "HF less ½ H2, in the gas", "rev-vdW-DF2": 1.86, "RPBE": 2.41, "BEEF-vdW": 2.17, "r²SCAN+rVV10": 1.93, "range": "0.55 eV, 26% of their mean size", "signs": "agree"}, "energy_over_that_on_the_face_eV": {"rev-vdW-DF2": 3.06, "RPBE": 3.43, "BEEF-vdW": 3.36, "r²SCAN+rVV10": 3.24, "range": "0.37 eV, 11% of their mean size", "signs": "agree"}, "in_rev-vdW-DF2": {"depth_Å": 1.65, "height_over_the_clean_face's_outermost_atoms_Å": -2.05, "nearest_neighbours_Å": {"Si": [1.85], "Ta": [2.23]}, "bader_charge_e": -0.91, "largest_move_of_a_film_atom_Å": 1.2, "strain_energy_of_the_film_without_its_guests_on_the_structures_mesh_eV": 1.69, "wavenumbers_cm-1": "256 267 376", "it_and_its_neighbours_Å": "F 0.00 0.00 -2.05; Si -0.04 -0.14 -0.21; Ta -0.02 1.84 -3.31"}}, "deep": {"formation_energy_eV": {"from": "HF less ½ H2, in the gas", "rev-vdW-DF2": 2.44, "RPBE": 2.91, "BEEF-vdW": 2.7, "r²SCAN+rVV10": 2.45, "range": "0.47 eV, 18% of their mean size", "signs": "agree"}, "energy_over_that_on_the_face_eV": {"rev-vdW-DF2": 3.64, "RPBE": 3.93, "BEEF-vdW": 3.9, "r²SCAN+rVV10": 3.76, "range": "0.29 eV, 8% of their mean size", "signs": "agree"}, "in_rev-vdW-DF2": {"depth_Å": 2.37, "height_over_the_clean_face's_outermost_atoms_Å": -3.57, "nearest_neighbours_Å": {"Si": [1.78]}, "bader_charge_e": -0.95, "largest_move_of_a_film_atom_Å": 1.22, "strain_energy_of_the_film_without_its_guests_on_the_structures_mesh_eV": 1.76, "wavenumbers_cm-1": "219 273 378", "it_and_its_neighbours_Å": "F 0.00 0.00 -3.57; Si 0.01 -0.21 -5.33"}}}, "barriers": {"rates": "By transition-state theory for one atom, at kT/h over the highest in free energy of the top and the two states, with no tunnelling or count of equivalent paths. Only that atom vibrates, harmonically and as in rev-vdW-DF2, with modes under 50 cm⁻¹ raised to that. At a top it has the two modes across its own motion.", "°C": [200, 300, 400], "from the face to the shallow state": {"route": "PET-MAD's route has 2 saddles, of which DFT tried the highest 2. DFT tried the tops of 2 routes.", "inward": {"barrier_eV": {"rev-vdW-DF2": 3.29, "RPBE": 3.59, "BEEF-vdW": 3.54, "r²SCAN+rVV10": 3.44, "range": "0.30 eV, 9% of their mean size"}, "rev-vdW-DF2_zero_point_change_to_the_top_eV": 0.0, "rev-vdW-DF2_prefactor_at_300_°C_per_s": "1.0e+12", "log10_rate_constant_per_s": {"rev-vdW-DF2": [-23.0, -16.9, -12.6], "RPBE": [-26.2, -19.5, -14.8], "BEEF-vdW": [-25.7, -19.1, -14.5], "r²SCAN+rVV10": [-24.6, -18.2, -13.7], "range": [3.2, 2.6, 2.2]}}, "outward": {"barrier_eV": {"rev-vdW-DF2": 0.22, "RPBE": 0.15, "BEEF-vdW": 0.18, "r²SCAN+rVV10": 0.2, "range": "0.07 eV, 37% of their mean size"}, "rev-vdW-DF2_zero_point_change_to_the_top_eV": -0.01, "rev-vdW-DF2_prefactor_at_300_°C_per_s": "5.1e+12", "log10_rate_constant_per_s": {"rev-vdW-DF2": [10.4, 10.8, 11.1], "RPBE": [11.2, 11.5, 11.7], "BEEF-vdW": [10.9, 11.2, 11.5], "r²SCAN+rVV10": [10.7, 11.0, 11.3], "range": [0.8, 0.7, 0.6]}}, "top_in_rev-vdW-DF2": {"depth_Å": 0.74, "height_over_the_clean_face's_outermost_atoms_Å": -1.4, "nearest_neighbours_Å": {"Si": [1.75], "Ta": [2.14]}, "bader_charge_e": -0.93, "largest_move_of_a_film_atom_Å": 1.34, "strain_energy_of_the_film_without_its_guests_on_the_structures_mesh_eV": 2.26, "wavenumbers_cm-1": "263 457", "it_and_its_neighbours_Å": "F 0.00 0.00 -1.40; Si -0.23 -1.18 -0.13; Ta -0.17 0.93 -3.32"}, "minima_on_its_two_sides_in_rev-vdW-DF2": {"outer": {"is": "on the face", "depth_Å": -1.66, "eV_against_the_top_on_the_structures_mesh": -2.99}, "inner": {"is": "shallow", "depth_Å": 1.65, "eV_against_the_top_on_the_structures_mesh": -0.23}}}, "from the shallow state to the deep state": {"route": "PET-MAD's route has 7 saddles, of which DFT tried the highest 4. DFT tried the tops of 2 routes.", "inward": {"barrier_eV": {"rev-vdW-DF2": 1.19, "RPBE": 1.15, "BEEF-vdW": 1.23, "r²SCAN+rVV10": 1.28, "range": "0.13 eV, 11% of their mean size"}, "rev-vdW-DF2_zero_point_change_to_the_top_eV": -0.01, "rev-vdW-DF2_prefactor_at_300_°C_per_s": "4.4e+12", "log10_rate_constant_per_s": {"rev-vdW-DF2": [0.0, 2.2, 3.8], "RPBE": [0.4, 2.5, 4.1], "BEEF-vdW": [-0.4, 1.9, 3.5], "r²SCAN+rVV10": [-0.9, 1.4, 3.1], "range": [1.3, 1.1, 1.0]}}, "outward": {"barrier_eV": {"rev-vdW-DF2": 0.61, "RPBE": 0.66, "BEEF-vdW": 0.69, "r²SCAN+rVV10": 0.76, "range": "0.15 eV, 22% of their mean size"}, "rev-vdW-DF2_zero_point_change_to_the_top_eV": 0.0, "rev-vdW-DF2_prefactor_at_300_°C_per_s": "4.0e+12", "log10_rate_constant_per_s": {"rev-vdW-DF2": [6.1, 7.3, 8.1], "RPBE": [5.6, 6.8, 7.7], "BEEF-vdW": [5.3, 6.6, 7.5], "r²SCAN+rVV10": [4.5, 5.9, 6.9], "range": [1.6, 1.4, 1.2]}}, "top_in_rev-vdW-DF2": {"depth_Å": 2.24, "height_over_the_clean_face's_outermost_atoms_Å": -3.12, "nearest_neighbours_Å": {"Si": [1.79], "Ta": [2.06]}, "bader_charge_e": -0.95, "largest_move_of_a_film_atom_Å": 0.93, "strain_energy_of_the_film_without_its_guests_on_the_structures_mesh_eV": 1.74, "wavenumbers_cm-1": "311 498", "it_and_its_neighbours_Å": "F 0.00 0.00 -3.12; Si -1.78 -0.04 -3.28; Ta 1.04 1.41 -4.20"}, "minima_on_its_two_sides_in_rev-vdW-DF2": {"outer": {"is": "with one of the film's atoms moved by over 1.5 Å", "depth_Å": 2.09, "eV_against_the_top_on_the_structures_mesh": -0.51}, "inner": {"is": "deep", "depth_Å": 2.34, "eV_against_the_top_on_the_structures_mesh": -0.62}}}}, "notes_on_the_results": {"doubts": ["The shallow state has one of the film's atoms 1.2 Å off its site, so its energy includes that rearrangement.", "The deep state has one of the film's atoms 1.2 Å off its site, so its energy includes that rearrangement."]}, "run_times": ["rev-vdW-DF2 single points on a crystal at several volumes in VASP (9 atoms): 716 s on 16 vCPUs (AMD EPYC).", "RPBE single points on a crystal at several volumes in VASP (9 atoms): 119 s on 16 vCPUs (AMD EPYC).", "BEEF-vdW single points on a crystal at several volumes in VASP (9 atoms): 758 s on 16 vCPUs (AMD EPYC).", "r²SCAN+rVV10 single points on a crystal at several volumes in VASP (9 atoms): 454 s on 16 vCPUs (AMD EPYC).", "a search with the learned potential PET-MAD, 6 runs (76 to 77 atoms): 21 to 7,994 s each on 16 vCPUs (AMD EPYC, Intel Xeon).", "rev-vdW-DF2 relaxation of a slab in VASP, with the learned potential PET-MAD choosing the steps, 23 runs (76 to 77 atoms): 292 to 2,008 s each on 16 vCPUs (AMD EPYC, Intel Xeon).", "rev-vdW-DF2 single point on a slab in VASP, with Bader's charges by critic2, 7 runs (76 to 77 atoms): 566 to 778 s each on 16 vCPUs (AMD EPYC).", "RPBE, BEEF-vdW and r²SCAN+rVV10 single points on a slab in VASP, 6 runs (76 to 77 atoms): 2,174 to 3,619 s each on 16 vCPUs (AMD EPYC, Intel Xeon).", "rev-vdW-DF2 test for spin in VASP (76 atoms): 762 s on 16 vCPUs (Intel Xeon).", "rev-vdW-DF2 test for spin, force constants of a guest, and single point without it in VASP, 5 runs (77 atoms): 915 to 1,501 s each on 16 vCPUs (AMD EPYC, Intel Xeon).", "rev-vdW-DF2 search for a saddle in VASP, with the learned potential PET-MAD choosing the steps, 8 runs (77 atoms): 720 to 2,024 s each on 16 vCPUs (AMD EPYC).", "rev-vdW-DF2 relaxations from a saddle's two sides in VASP, with the learned potential PET-MAD choosing the steps, 3 runs (77 atoms): 3,043 to 4,614 s each on 16 vCPUs (AMD EPYC).", "rev-vdW-DF2 band between two minima in VASP, with the learned potential PET-MAD choosing the steps, 3 runs (77 atoms): 985 to 4,975 s each on 32 vCPUs (AMD EPYC, Intel Xeon).", "rev-vdW-DF2 relaxation of a molecule, and its single points in four functionals, in VASP, 2 runs (2 atoms): 132 to 278 s each on 16 vCPUs (AMD EPYC, Intel Xeon)."]}